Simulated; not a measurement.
{"formula": "RbK2BiCl6", "space_group": "R3", "property": "refractive index and optical absorption", "method": {"name": "r²SCAN with spin–orbit coupling, by independent particles, with the shift that would give HSE06's gap without the coupling, and without excitons, local fields or phonons", "program": "dft", "known_error": "In our tests it missed 15 measured gaps of compounds of Tl, Pb or Bi by 0.4 eV on average, mostly too low, and eight refractive indices were 4% too high."}, "notes": ["Each transition is smeared by 0.1 eV, which limits how well an onset is placed.", "The remaining notes are on the crystal's structure and ground state.", "Without spin–orbit coupling, the gap in r²SCAN+rVV10 of a compound of Pb, Bi or Po can be far wider than the real one, as it is in PbTe and Bi₂Te₃.", "With spin–orbit coupling a gap in r²SCAN+rVV10 is usually too narrow, so it needn't be nearer the real one than the gap without."], "caution": "The crystal's structure or ground state is in some doubt; see the notes after the results.", "values": {"refractive_index_at_long_wavelengths": 1.73, "electronic_permittivity": 2.99, "refractive_index_at_589_nm": 1.78, "refractive_index_at_589_nm_by_polarisation": {"across c": 1.79, "along c": 1.78}, "birefringence_at_long_wavelengths": 0.01, "birefringence_at_589_nm": 0.012, "abbe_number": 17, "onset_of_direct_absorption_at_1_per_μm_eV": 4.03, "onset_above_band_gap_eV": 0.01, "onset_of_direct_absorption_at_10_per_μm_eV": 4.03, "direct_absorption_at_589_nm_per_μm": 0, "efficiency_of_an_ideal_solar_cell_0.5_μm_thick_by_direct_absorption_percent": 0.0}, "structure": {"cell": {"a": 7.753, "c": 19.614}, "sites": [["Rb", "3a", 0, 0, 0], ["K", "3a", 0, 0, 0.2089], ["K", "3a", 0, 0, 0.7227], ["Bi", "3a", 0, 0, 0.5128], ["Cl", "9b", -0.0026, 0.7286, 0.5998], ["Cl", "9b", 0.0486, 0.3436, 0.1085]], "relaxed_in": "r²SCAN+rVV10", "starting_structure": "a calculated one from the Alexandria database"}, "ground_state": {"method": "r²SCAN+rVV10", "program": "dft", "energy_above_hull_meV_per_atom": 45, "magnetic_order": "none"}, "notes_on_the_results": {"notes": ["Every transition is moved up by 0.53 eV, which without the coupling would make the least direct gap 5.22 eV, as in HSE06. The coupling narrows r²SCAN's least direct gap by 1.19 eV, to 3.50 eV, which the shift makes 4.03 eV. It narrows r²SCAN's band gap by 1.20 eV, and the same change turns the 5.22 eV in HSE06 into 4.01 eV.", "Up to 11 eV, the mean ε₂, smoothed by 0.1 eV, has 5 peaks, of which the lowest in energy and the most prominent are 3.6 at 4.1 eV, 4.3 at 5.4 eV, 3.6 at 6.0 eV and 5.1 at 7.3 eV.", "Without the coupling, by the same functional and shift, absorption would reach 1 per μm at 5.22 eV, which is at its band gap of 5.22 eV; the index at 589 nm would be 1.75; the Abbe number would be 24.6; a film's efficiency would be 0.0%.", "The remaining notes are on the crystal's structure and ground state.", "Another structure of this formula, one built by analogy with a form of CsK₂BiCl₆, in space group C2/c, lies 40 meV per atom below the crystal."]}, "run_times": {"this_property": ["r²SCAN single point, 2 runs (10 atoms): 8 s (3×3×3 k-mesh) and 9 s (5×5×5 k-mesh) on 4 vCPUs.", "r²SCAN single point with band energies, 2 runs (10 atoms, 3×3×3 k-mesh): 12 s (bands at 47 k-points) and 14 s (bands at 25 k-points) on 4 vCPUs.", "HSE06 single point with band energies (10 atoms, 16 k-points, bands at 4 k-points): 25 s on 16 vCPUs (Intel Xeon).", "r²SCAN+SOC single point with band energies (10 atoms, 3×3×3 k-mesh, with a search for the band edges over many further k-points): 10 s on 16 vCPUs (Intel Xeon).", "r²SCAN+SOC single point with independent-particle optics (10 atoms, 4×4×4 k-mesh, 12×12×12 k-mesh for the optics, 202 bands): 9.7 min on 16 vCPUs (Intel Xeon).", "r²SCAN single point with independent-particle optics (10 atoms, 4×4×4 k-mesh, 12×12×12 k-mesh for the optics, 101 bands): 77 s on 16 vCPUs (Intel Xeon).", "r²SCAN single point with independent-particle optics (10 atoms, 4×4×4 k-mesh, 101 bands, k·p interpolation between the k-points): 31 s on 4 vCPUs (Intel Xeon).", "Together these used 3.2 vCPU-hours."]}}